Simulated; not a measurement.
{"material": "Sm on AlGaAs₂(110)", "family": "semiconductors under one contact", "design": {"semiconductor": "AlGaAs2", "face": "(110)", "contact": "Sm"}, "name": "Sm on AlGaAs₂(110)", "semiconductor": "AlGaAs2", "semiconductor_face": "(110)", "contact": "Sm", "contact_structure": "double hcp", "contact_space_group": "P6_3/mmc", "spin": "none, so any magnetic order is left out", "terminating_element": null, "segregated_element": null, "method": "Periodic cells of alternating semiconductor and contact, each with two interfaces and its own orientation of the contact, which takes the strain. The learned potential PET-MAD chose each cell's endings and arrangement. Our DFT code then relaxed all but the semiconductor's middle in r²SCAN (PAW, 480 eV). A barrier joins r²SCAN's Fermi level to the bulk's HSE06 band edges through the electrostatic potential in that middle, with spin–orbit coupling in the valence edge. It and the interface energy are means of the cell's two interfaces. The interface energy is against the bulk semiconductor and the strained contact, whose strain energy is the learned potential's, at the chemical potentials given, which are in the middle of any range that is left free, and against the pure element for any added atoms. That with no reservoir has each cell at the potentials that favour it least, of those that the two crystals allow with the difference between the two mixed elements held as given. A relaxation has settled once its forces are under 0.12 eV/Å and the next step promises under 0.03 eV, or once they are under 0.35 eV/Å and two steps have gained under 0.03 eV.", "check_against_measurements": {"summary": "The calculated electron barriers were compared with 84 published values, for cleanly laid metals and a few silicides on 16 semiconductors, and their difference between two semiconductors under one contact was 0.42 eV off (root mean square), or 0.38 eV without two partly finished cases. Diamond, SiC, GaN and ZnO were then set aside, as their barriers had been 0.6 to 1.2 eV off in separate checks of changing the contact, and on the other eleven it was 0.30 eV off, against 0.58 eV for predicting none, with barriers that were 0.16 eV too low on average, and nearly 0.4 eV on ZnS, ZnTe and CdTe. The difference between two contacts on one III–V crystal was worse than predicting none, and so was that between two nitrides or other such compounds on Si or Ge. On Ge, counting a later comparison, six of the seven contacts that were calculated under 0.35 eV measure 0.49 to 0.60. The ordered alloys, InAs, GaSb, AlSb, AlP, BP, BAs, BeTe, CdSe, the polar faces of CdS, compound contacts on any of these but Si and Ge, hole barriers, interface energies and the effect of changing the face are unchecked.", "properties": {"electron barrier": {"bar": "missed, with an error in a change of 0.42 eV, against a bar of 0.40 and 1.50 for predicting no change, once two partly finished cases are counted", "least_change_taken_as_resolved": "0.45 eV"}}, "failed": {"a barrier's change between two contacts on one III–V crystal": "an error in a change of 0.22 eV, against a bar of 0.40 and 0.17 for predicting no change", "a barrier's change between two nitrides or other such compounds on Si or Ge": "an error in a change of 0.36 eV, against a bar of 0.40 and 0.26 for predicting no change"}}, "known_limit": "Where our DFT code holds a lanthanide's 4f shell in the core, it uses pslibrary's PAW files with an added f projector. That projector was set by agreement with VASP, so a repeat in VASP isn't wholly independent.", "notes": ["arsenic's chemical potential is against its layers as r²SCAN relaxed them, which lie much further apart than in grey arsenic", "the 4f electrons of Sm are held in the core, as for a trivalent atom", "every interface is clean and at 0 K; the search lets the outer 3 to 4 Å of each crystal mix, which for a reactive metal can take up most or all of the contact, as that may be only 11 Å thick", "the search is short and can miss the lowest arrangement, and the barriers have no image lowering or band bending", "the k-mesh is shifted to leave out the zone's centre, so states at a band's very edge aren't sampled; a negative barrier means that the Fermi level lies in the band, and its size is rough", "VASP supplied the band edges' small steps from the k-mesh to the true extrema, and the spin–orbit shift", "the learned potential was given Y in place of Sm", "the two mixed elements' chemical potentials differ as the energies of formation of AlAs and GaAs do, or as nearly as the contact allows", "AlGaAs₂ is an ordered crystal, which stands for the alloy with equal parts", "a parent compound's calculated gap is 0.2 to 0.4 eV too narrow, so this crystal's is probably narrower than the real alloy's"], "caution": "Some of these results are doubtful; see the notes after them.", "electron_barrier_eV": 0.75, "hole_barrier_eV": 0.99, "hse06_band_gap_eV": 1.74, "interface_energy_J_per_m2": -2.88, "interface_energy_with_no_reservoir_J_per_m2": -2.75, "values_are": "means over the cells", "cells_without_a_result": 0, "barrier_standard_error_eV": 0.2, "barrier_standard_error_is": "from the difference between a cell's two interfaces", "chemical_potentials_against_the_elements_eV": {"Al": -0.79, "Ga": -0.45, "As": -0.45, "Sm": 0.0}, "cells": [{"contact_face": "(0001)", "contact_strains_percent": [4.0, -5.3], "area_angstrom2": 113.8, "formula": "Al35As76Ga37Sm51", "electron_barrier_eV": 0.75, "hole_barrier_eV": 0.99, "interface_energy_J_per_m2": -2.88, "rough_electron_barriers_at_the_semiconductors_upper_and_lower_faces_from_the_field_in_its_middle_eV": [0.55, 0.95], "k_mesh": [4, 2, 1], "largest_force_eV_per_angstrom": 0.117, "relaxation_settled": true, "thickest_mixed_layer_angstrom": 7.5, "contact_atoms": 51, "contact_atoms_over_3.6_angstrom_from_the_semiconductors": 6, "structure_from_the_learned_potential": {"lattice_angstrom": [[-8.029, 5.667, 0.0], [-4.015, -11.333, 0.0], [2.541, -0.897, 42.66]], "species": ["Sm", "Sm", "Sm", "Sm", "Sm", "Sm", "Sm", "Sm", "Sm", "Sm", "As", "As", "As", "As", "As", "As", "Ga", "Ga", "Sm", "Sm", "Sm", "Sm", "Sm", "Sm", "Sm", "As", "As", "As", "As", "Sm", "Al", "Sm", "Ga", "Al", "Ga", "Al", "Al", "Al", "Sm", "Sm", "As", "Ga", "As", "Ga", "Ga", "As", "As", "As", "Ga", "Al", "Al", "Al", "Al", "Al", "As", "As", "As", "As", "As", "Ga", "As", "Ga", "As", "Ga", "As", "Ga", "As", "Ga", "As", "Al", "Al", "Al", "Al", "Al", "As", "As", "As", "As", "As", "Ga", "As", "Ga", "As", "Ga", "As", "Ga", "As", "Ga", "As", "Al", "Al", "Al", "Al", "Al", "As", "As", "As", "As", "As", "Ga", "As", "Ga", "As", "Ga", "As", "Ga", "As", "Ga", "As", "Al", "Al", "Al", "Al", "Al", "As", "As", "As", "As", "As", "Ga", "As", "Ga", "As", "Ga", "As", "Ga", "As", "Ga", "As", "As", "As", "As", "As", "As", "Al", "Al", "Al", "Al", "Al", "Ga", "Ga", "As", "Ga", "Ga", "Ga", "As", "As", "As", "As", "Al", "Sm", "Al", "As", "Al", "As", "As", "Sm", "Sm", "Sm", "Al", "As", "Ga", "Al", "As", "Sm", "Sm", "Sm", "Sm", "Sm", "As", "As", "Sm", "As", "Ga", "Sm", "Ga", "As", "As", "As", "Sm", "Sm", "Sm", "Sm", "Sm", "Sm", "Sm", "Sm", "Sm", "Ga", "Sm", "Sm", "Sm", "Sm", "Sm", "Sm", "Sm", "Sm", "Sm", "Sm"], "cartesian_positions_angstrom": [[-7.084, -5.826, -18.633], [-2.618, 1.793, -18.476], [-10.291, -4.4, -18.053], [-4.206, -7.276, -17.884], [-7.373, -2.658, -19.254], [-3.743, -3.947, -18.951], [-8.343, 0.794, -18.347], [-5.044, -0.656, -18.112], [-1.115, -1.29, -17.815], [-5.583, 3.421, -17.578], [-3.035, -0.019, -16.331], [-9.45, -1.704, -17.374], [-2.051, -3.692, -16.525], [-6.486, 1.115, -16.263], [-6.909, -7.672, -16.293], [-6.91, 5.266, -15.771], [-5.206, -5.562, -15.656], [-5.948, -3.509, -16.914], [-4.951, -9.81, -15.229], [-8.175, -5.28, -15.224], [-7.248, -1.478, -15.315], [-2.472, -6.18, -14.905], [-8.095, 2.888, -14.594], [-3.708, -2.37, -14.781], [-4.441, 1.475, -14.393], [-1.752, -0.552, -13.236], [-8.673, -3.071, -13.415], [-3.962, -8.25, -13.094], [-5.482, -0.894, -13.16], [-5.55, -5.844, -12.656], [-8.233, -7.215, -12.511], [-10.69, -5.189, -12.555], [-2.928, -4.416, -12.624], [-6.181, -9.015, -12.186], [-6.328, 2.623, -12.198], [-8.491, 1.08, -12.029], [-6.874, -2.359, -11.806], [-8.526, 3.909, -11.49], [-9.973, -1.624, -11.274], [-3.776, -0.658, -10.866], [-2.228, -3.28, -10.413], [-8.045, -5.893, -10.208], [-6.135, -4.171, -10.187], [-7.44, -0.406, -10.252], [-3.975, -5.421, -10.177], [-5.783, 1.395, -10.103], [-2.009, 1.371, -9.933], [-9.947, -4.238, -9.974], [-7.981, 5.719, -9.815], [-6.025, -2.833, -8.019], [-6.02, -8.457, -8.034], [-5.995, 2.763, -8.062], [-2.071, -2.744, -7.956], [-10.044, -2.824, -7.976], [-3.977, -6.98, -8.118], [-8.053, -1.393, -8.066], [-8.043, -7.089, -8.048], [-4.067, -1.373, -8.065], [-7.994, 4.19, -7.936], [-8.029, -5.667, -6.022], [-6.022, 1.422, -6.022], [-8.029, 0.0, -6.022], [-10.037, -4.245, -6.022], [-4.015, -5.667, -6.022], [-6.022, -9.911, -6.022], [-4.015, 0.0, -6.022], [-6.022, -4.245, -6.022], [0.0, 0.0, -6.022], [-2.007, -4.245, -6.022], [-6.022, 2.833, -4.015], [-10.037, -2.833, -4.015], [-6.022, -8.5, -4.015], [-6.022, -2.833, -4.015], [-2.007, -2.833, -4.015], [-8.029, -7.089, -4.015], [-8.029, -1.422, -4.015], [-4.015, -7.089, -4.015], [-4.015, -1.422, -4.015], [-8.029, 4.245, -4.015], [-8.029, -5.667, -2.007], [-6.022, 1.422, -2.007], [-8.029, 0.0, -2.007], [-10.037, -4.245, -2.007], [-4.015, -5.667, -2.007], [-6.022, -9.911, -2.007], [-4.015, 0.0, -2.007], [-6.022, -4.245, -2.007], [0.0, 0.0, -2.007], [-2.007, -4.245, -2.007], [-6.022, 2.833, 0.0], [-10.037, -2.833, 0.0], [-6.022, -8.5, 0.0], [-6.022, -2.833, 0.0], [-2.007, -2.833, 0.0], [-8.029, -7.089, 0.0], [-8.029, -1.422, 0.0], [-4.015, -7.089, 0.0], [-4.015, -1.422, 0.0], [-8.029, 4.245, 0.0], [-8.029, -5.667, 2.007], [-6.022, 1.422, 2.007], [-8.029, 0.0, 2.007], [-10.037, -4.245, 2.007], [-4.015, -5.667, 2.007], [-6.022, -9.911, 2.007], [-4.015, 0.0, 2.007], [-6.022, -4.245, 2.007], [0.0, 0.0, 2.007], [-2.007, -4.245, 2.007], [-6.022, 2.833, 4.015], [-10.037, -2.833, 4.015], [-6.022, -8.5, 4.015], [-6.022, -2.833, 4.015], [-2.007, -2.833, 4.015], [-8.029, -7.089, 4.015], [-8.029, -1.422, 4.015], [-4.015, -7.089, 4.015], [-4.015, -1.422, 4.015], [-8.029, 4.245, 4.015], [-8.029, -5.667, 6.022], [-6.022, 1.422, 6.022], [-8.029, 0.0, 6.022], [-10.037, -4.245, 6.022], [-4.015, -5.667, 6.022], [-6.022, -9.911, 6.022], [-4.015, 0.0, 6.022], [-6.022, -4.245, 6.022], [0.0, 0.0, 6.022], [-2.007, -4.245, 6.022], [-4.015, -7.217, 7.885], [-8.04, 4.303, 8.041], [-8.053, -7.097, 7.987], [-4.029, -1.387, 8.129], [-7.97, -1.426, 8.091], [-2.012, -2.746, 7.947], [-9.97, -2.853, 8.012], [-6.046, 2.829, 8.054], [-6.08, -8.557, 8.047], [-5.995, -2.913, 8.098], [-3.782, -6.042, 9.93], [-0.055, 0.225, 9.913], [-1.994, -4.232, 9.888], [-3.907, 0.13, 10.125], [-7.971, 0.011, 10.108], [-8.412, -6.074, 10.162], [-5.977, 1.538, 10.251], [-5.997, -4.432, 10.186], [-9.988, -4.093, 10.121], [-1.998, 1.716, 10.251], [-3.934, -3.614, 11.255], [-6.034, -6.892, 11.945], [-2.837, -7.202, 12.01], [-7.85, 4.408, 11.858], [-5.093, 3.361, 12.043], [-3.868, -1.413, 12.243], [-8.404, -1.044, 12.343], [-9.178, 2.157, 12.706], [-6.611, -3.254, 12.996], [-10.35, -4.847, 12.793], [-3.023, 1.893, 13.346], [-3.698, -4.828, 13.419], [-4.149, -8.384, 13.791], [-1.67, -0.344, 13.338], [-7.896, -5.614, 13.884], [-5.886, 0.43, 13.085], [-9.603, -0.389, 15.113], [-5.079, 3.345, 15.251], [-3.768, -2.483, 15.2], [-5.444, -5.785, 15.462], [-3.102, -7.953, 16.665], [-6.551, -2.817, 15.834], [-5.282, -9.624, 15.92], [-7.525, 1.603, 15.034], [-9.149, 4.093, 15.468], [-8.916, -4.319, 16.383], [-3.84, 0.536, 15.524], [-11.172, -6.224, 16.642], [-7.18, -7.041, 17.232], [-3.214, -4.41, 17.471], [-6.168, -0.16, 16.931], [-4.794, -6.864, 18.748], [-5.843, -3.277, 18.626], [-8.395, 2.335, 17.682], [-2.614, -1.117, 18.137], [-9.49, -6.875, 18.961], [-3.641, 1.852, 18.697], [-9.219, -1.163, 18.601], [-11.688, -4.413, 18.928], [-8.684, -3.944, 19.53], [-9.859, -5.115, 21.937], [-6.661, -5.791, 21.273], [-10.75, -1.905, 21.465], [-4.918, 2.834, 22.052], [-5.719, -9.343, 21.574], [-7.034, 0.797, 20.498], [-4.039, -0.848, 21.284], [-8.501, 3.986, 21.327], [-7.482, -2.368, 21.913], [-2.85, -4.229, 20.424]]}, "structure_relaxed_in_r2scan": {"lattice_angstrom": [[-8.029, 5.667, 0.0], [-4.015, -11.333, 0.0], [2.35, -0.801, 43.16]], "species": ["Sm", "Sm", "Sm", "Sm", "Sm", "Sm", "Sm", "Sm", "Sm", "Sm", "As", "As", "As", "As", "As", "As", "Ga", "Ga", "Sm", "Sm", "Sm", "Sm", "Sm", "Sm", "Sm", "As", "As", "As", "As", "Sm", "Al", "Sm", "Ga", "Al", "Ga", "Al", "Al", "Al", "Sm", "Sm", "As", "Ga", "As", "Ga", "Ga", "As", "As", "As", "Ga", "Al", "Al", "Al", "Al", "Al", "As", "As", "As", "As", "As", "Ga", "As", "Ga", "As", "Ga", "As", "Ga", "As", "Ga", "As", "Al", "Al", "Al", "Al", "Al", "As", "As", "As", "As", "As", "Ga", "As", "Ga", "As", "Ga", "As", "Ga", "As", "Ga", "As", "Al", "Al", "Al", "Al", "Al", "As", "As", "As", "As", "As", "Ga", "As", "Ga", "As", "Ga", "As", "Ga", "As", "Ga", "As", "Al", "Al", "Al", "Al", "Al", "As", "As", "As", "As", "As", "Ga", "As", "Ga", "As", "Ga", "As", "Ga", "As", "Ga", "As", "As", "As", "As", "As", "As", "Al", "Al", "Al", "Al", "Al", "Ga", "Ga", "As", "Ga", "Ga", "Ga", "As", "As", "As", "As", "Al", "Sm", "Al", "As", "Al", "As", "As", "Sm", "Sm", "Sm", "Al", "As", "Ga", "Al", "As", "Sm", "Sm", "Sm", "Sm", "Sm", "As", "As", "Sm", "As", "Ga", "Sm", "Ga", "As", "As", "As", "Sm", "Sm", "Sm", "Sm", "Sm", "Sm", "Sm", "Sm", "Sm", "Ga", "Sm", "Sm", "Sm", "Sm", "Sm", "Sm", "Sm", "Sm", "Sm", "Sm"], "cartesian_positions_angstrom": [[-7.053, -5.837, -18.911], [-2.722, 1.703, -18.825], [-10.113, -4.379, -18.236], [-4.182, -7.525, -18.165], [-7.355, -2.669, -19.495], [-3.794, -4.161, -18.92], [-8.294, 0.902, -18.598], [-5.086, -0.772, -18.302], [-1.088, -1.194, -18.039], [-5.547, 3.443, -17.798], [-3.076, 0.034, -16.486], [-9.425, -1.587, -17.593], [-2.027, -3.629, -16.652], [-6.49, 1.15, -16.393], [-6.831, -7.679, -16.462], [-6.883, 5.299, -15.914], [-5.152, -5.611, -16.056], [-6.082, -3.459, -16.96], [-4.949, -9.834, -15.31], [-8.14, -5.3, -15.308], [-7.285, -1.42, -15.319], [-2.471, -6.138, -15.047], [-8.066, 2.934, -14.666], [-3.696, -2.277, -14.879], [-4.444, 1.549, -14.467], [-1.755, -0.43, -13.23], [-8.627, -3.11, -13.374], [-3.931, -8.158, -13.16], [-5.494, -0.829, -13.155], [-5.506, -5.716, -12.795], [-8.176, -7.221, -12.527], [-10.706, -5.209, -12.57], [-2.751, -4.29, -12.773], [-6.09, -8.985, -12.199], [-6.332, 2.752, -12.168], [-8.314, 1.006, -12.155], [-6.823, -2.369, -11.833], [-8.578, 3.889, -11.521], [-9.969, -1.546, -11.2], [-3.768, -0.647, -10.845], [-2.136, -3.409, -10.447], [-8.068, -5.881, -10.245], [-6.171, -4.169, -10.167], [-7.317, -0.41, -10.258], [-4.124, -5.536, -10.166], [-5.737, 1.45, -10.11], [-1.968, 1.436, -9.946], [-9.983, -4.253, -9.955], [-8.02, 5.702, -9.822], [-6.048, -2.831, -8.026], [-6.026, -8.446, -8.032], [-5.992, 2.783, -8.065], [-2.072, -2.762, -7.985], [-10.04, -2.824, -7.976], [-3.993, -7.0, -8.082], [-8.054, -1.379, -8.072], [-8.039, -7.062, -8.058], [-4.075, -1.399, -8.032], [-8.011, 4.189, -7.93], [-8.029, -5.667, -6.022], [-6.022, 1.422, -6.022], [-8.029, 0.0, -6.022], [-10.037, -4.245, -6.022], [-4.015, -5.667, -6.022], [-6.022, -9.911, -6.022], [-4.015, 0.0, -6.022], [-6.022, -4.245, -6.022], [0.0, 0.0, -6.022], [-2.007, -4.245, -6.022], [-6.022, 2.833, -4.015], [-10.037, -2.833, -4.015], [-6.022, -8.5, -4.015], [-6.022, -2.833, -4.015], [-2.007, -2.833, -4.015], [-8.029, -7.089, -4.015], [-8.029, -1.422, -4.015], [-4.015, -7.089, -4.015], [-4.015, -1.422, -4.015], [-8.029, 4.245, -4.015], [-8.029, -5.667, -2.007], [-6.022, 1.422, -2.007], [-8.029, 0.0, -2.007], [-10.037, -4.245, -2.007], [-4.015, -5.667, -2.007], [-6.022, -9.911, -2.007], [-4.015, 0.0, -2.007], [-6.022, -4.245, -2.007], [0.0, 0.0, -2.007], [-2.007, -4.245, -2.007], [-6.022, 2.833, 0.0], [-10.037, -2.833, 0.0], [-6.022, -8.5, 0.0], [-6.022, -2.833, 0.0], [-2.007, -2.833, 0.0], [-8.029, -7.089, 0.0], [-8.029, -1.422, 0.0], [-4.015, -7.089, 0.0], [-4.015, -1.422, 0.0], [-8.029, 4.245, 0.0], [-8.029, -5.667, 2.007], [-6.022, 1.422, 2.007], [-8.029, 0.0, 2.007], [-10.037, -4.245, 2.007], [-4.015, -5.667, 2.007], [-6.022, -9.911, 2.007], [-4.015, 0.0, 2.007], [-6.022, -4.245, 2.007], [0.0, 0.0, 2.007], [-2.007, -4.245, 2.007], [-6.022, 2.833, 4.015], [-10.037, -2.833, 4.015], [-6.022, -8.5, 4.015], [-6.022, -2.833, 4.015], [-2.007, -2.833, 4.015], [-8.029, -7.089, 4.015], [-8.029, -1.422, 4.015], [-4.015, -7.089, 4.015], [-4.015, -1.422, 4.015], [-8.029, 4.245, 4.015], [-8.029, -5.667, 6.022], [-6.022, 1.422, 6.022], [-8.029, 0.0, 6.022], [-10.037, -4.245, 6.022], [-4.015, -5.667, 6.022], [-6.022, -9.911, 6.022], [-4.015, 0.0, 6.022], [-6.022, -4.245, 6.022], [0.0, 0.0, 6.022], [-2.007, -4.245, 6.022], [-4.017, -7.209, 7.861], [-8.014, 4.284, 8.011], [-8.056, -7.043, 8.044], [-4.024, -1.378, 8.105], [-7.947, -1.424, 8.089], [-2.018, -2.762, 7.984], [-9.969, -2.826, 7.987], [-6.005, 2.83, 8.068], [-6.09, -8.516, 8.023], [-5.96, -2.932, 8.13], [-3.752, -6.088, 9.956], [-0.105, 0.252, 9.851], [-2.03, -4.279, 9.902], [-3.88, 0.1, 10.125], [-7.95, 0.044, 10.086], [-8.259, -6.107, 10.356], [-5.931, 1.502, 10.225], [-5.894, -4.448, 10.198], [-9.992, -4.133, 10.062], [-2.015, 1.729, 10.193], [-3.937, -3.6, 11.37], [-5.862, -7.125, 12.06], [-2.59, -7.811, 11.611], [-8.031, 4.269, 11.626], [-5.395, 3.082, 12.174], [-3.769, -1.339, 12.244], [-8.433, -1.045, 12.233], [-9.184, 2.011, 12.768], [-6.743, -3.429, 13.087], [-10.213, -5.272, 12.747], [-3.105, 1.801, 13.621], [-3.894, -4.792, 13.553], [-3.7, -8.592, 13.695], [-1.576, -0.388, 13.283], [-7.718, -5.831, 14.147], [-6.003, 0.103, 13.531], [-9.616, -0.804, 15.059], [-5.296, 3.266, 15.283], [-3.912, -2.437, 15.379], [-5.289, -6.23, 15.714], [-3.149, -8.049, 17.046], [-6.93, -2.134, 15.76], [-4.899, -9.984, 15.744], [-7.767, 1.547, 15.315], [-9.038, 3.922, 15.436], [-8.979, -4.319, 16.405], [-3.821, 0.677, 15.859], [-11.177, -6.35, 16.86], [-7.168, -6.058, 18.018], [-3.336, -4.368, 17.616], [-6.076, 0.104, 17.54], [-4.643, -6.841, 19.212], [-5.955, -3.294, 18.579], [-8.588, 2.398, 17.947], [-2.722, -1.036, 18.232], [-9.656, -7.11, 19.241], [-3.243, 2.239, 18.51], [-9.193, -1.169, 18.777], [-11.868, -4.532, 19.163], [-8.824, -4.02, 19.61], [-10.027, -5.153, 22.136], [-6.8, -5.717, 21.35], [-10.77, -1.756, 21.836], [-5.132, 2.926, 22.368], [-5.966, -9.262, 21.777], [-7.406, 0.961, 21.003], [-4.319, -0.665, 21.262], [-8.792, 4.044, 21.69], [-7.556, -2.311, 21.996], [-3.098, -4.105, 20.692]]}}], "notes_on_the_results": {"notes": ["in its cell the two crystals have mixed, so the interface isn't abrupt: the barrier there is that of the mixed layer found, and not of the contact's own crystal and face, and the interface energy includes the heat of that reaction, as far as this thin cell and short search let it go", "the search could add or remove atoms at the chemical potentials given, as if from a reservoir, and the interface energy includes what that gained; had the two crystals been their only source, with pure elements left over or the alloy's proportions shifted, the same cells would give −2.75 J/m², or less if those elements reacted in turn", "in cell 1 the thin contact has sheared, changed its structure or lost its order, as most atoms in its middle have left its crystal's sites, and the interface energy includes what that gained"]}, "run_times": ["structure search with the learned potential PET-MAD, 3 runs (181 to 233 atoms): 555 to 982 s each on 16 vCPUs (AMD EPYC, Intel Xeon).", "r²SCAN relaxation in our DFT code (199 atoms): 667 s on 60 vCPUs (Intel Xeon).", "r²SCAN single point in our DFT code (199 atoms): 1,320 s on 60 vCPUs (Intel Xeon)."]}